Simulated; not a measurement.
{"formula": "SrMg2ZnF8", "space_group": "Cmmm", "property": "band gap under pressure", "method": {"name": "r²SCAN, from cells of slightly less and more volume with the shape and atoms relaxed, at 0 K", "program": "dft", "known_error": "In our tests of r²SCAN on nine mostly stiff crystals without moments, the gap's dE/d ln V was on average 1.0 eV from the measured one and its dE/dP 7 meV per GPa, though a soft crystal's error per GPa can be many times that."}, "notes": ["The remaining notes are on the crystal's structure and ground state.", "The gap of a halide in r²SCAN is typically 25 to 35% too narrow, by our tests."], "structure": {"cell": {"a": 6.798, "b": 7.033, "c": 6.505}, "sites": [["Sr", "2a", 0, 0, 0], ["Mg", "4l", 0, 0.5, 0.2646], ["Zn", "2d", 0, 0, 0.5], ["F", "4i", 0, 0.3326, 0], ["F", "4j", 0, 0.3049, 0.5], ["F", "8o", 0.2128, 0, 0.2849]], "relaxed_in": "r²SCAN", "starting_structure": "a calculated one from the Alexandria database"}, "values": {"gap_slope_with_pressure_meV_per_GPa": 34.6, "gap_slope_with_log_volume_eV": -3.1, "least_direct_gap_slope_with_log_volume_eV": -2.9, "hydrostatic_bulk_modulus_GPa": 89.6}, "ground_state": {"method": "r²SCAN", "program": "dft", "energy_above_hull_meV_per_atom": 92, "band_gap_eV": 6.28, "magnetic_order": "none"}, "notes_on_the_results": {"notes": ["With 2% less and more volume (steps of 0.02 in ln V), and the shape and atoms relaxed, the pressure changes by +1.88 and −1.71 GPa, which is a bulk modulus of 89.6 GPa. Each 1% of volume changes a by 0.29%, b by 0.42% and c by 0.29%.", "The r²SCAN gap changes by +62 meV when squeezed and by −62 meV when stretched, so dE/d ln V is −3.10 eV and dE/dP is 34.6 meV per GPa.", "The least direct gap changes by +58 meV when squeezed and by −58 meV when stretched, so its dE/d ln V is −2.90 eV and its dE/dP is 32.4 meV per GPa."]}, "run_times": {"this_property": ["r²SCAN relaxation in a fixed cell, 6 runs (12 atoms, 256 k-points): from 8 s (2 steps) to 11 s (4 steps) on 16 vCPUs (AMD EPYC), summing to 56 s.", "r²SCAN single point with band energies, 3 runs (12 atoms, 72 k-points, bands at 42 k-points): 9 to 13 s each on 4 vCPUs (AMD EPYC), summing to 32 s.", "Together these used 17 vCPU-minutes."]}}